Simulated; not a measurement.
{"formula": "RbLi2F3", "space_group": "I4/mmm", "property": "refractive index and optical absorption", "method": {"name": "r²SCAN by independent particles, moved to HSE06's gap, without excitons, local fields, phonons or spin–orbit coupling", "program": "dft", "known_error": "In our tests on 54 crystals with direct gaps over 1.2 eV, it missed the refractive index measured below the gap by 3% on average, while Abbe numbers were about a quarter too high, and absorption near the edge was often only half the measured."}, "notes": ["The onsets rest on HSE06's gap, which is too narrow in such halides, and leave out excitons, which lower a real edge and so take back part of that error. In our tests on five, that gap lay from 1.5 eV under the measured edge of absorption to 0.3 above it.", "The remaining notes are on the crystal's structure and ground state.", "The gap of a halide in r²SCAN is typically 25 to 35% too narrow, by our tests."], "values": {"refractive_index_at_long_wavelengths": 1.43, "electronic_permittivity": 2.06, "refractive_index_at_589_nm": 1.44, "birefringence_at_long_wavelengths": 0.006, "birefringence_at_589_nm": 0.007, "abbe_number": 110, "onset_of_direct_absorption_at_1_per_μm_eV": 9.68, "onset_above_band_gap_eV": 0.19, "onset_of_direct_absorption_at_10_per_μm_eV": 10.3, "direct_absorption_at_589_nm_per_μm": 0, "efficiency_of_an_ideal_solar_cell_0.5_μm_thick_by_direct_absorption_percent": 0.0}, "structure": {"cell": {"a": 3.858, "c": 9.776}, "sites": [["Rb", "2a", 0, 0, 0], ["Li", "4e", 0, 0, 0.3077], ["F", "2b", 0, 0, 0.5], ["F", "4d", 0, 0.5, 0.25]], "relaxed_in": "r²SCAN", "starting_structure": "a calculated one from the Alexandria database"}, "ground_state": {"method": "r²SCAN", "program": "dft", "energy_above_hull_meV_per_atom": 17, "magnetic_order": "none"}, "notes_on_the_results": {"notes": ["Every transition is moved up by 1.25 eV, which makes the least direct gap 9.66 eV, as in HSE06. The band gap in HSE06 is 9.48 eV, and without phonons nothing is absorbed between the two.", "The transition across r²SCAN's least direct gap, at Γ, is allowed: its Kane energy 2|p|²/m is 4.40 eV, as a mean over polarisations (6.6 across c and 0.00 along c). That is summed over the 2 transitions within about 0.03 eV of the lowest.", "Some polarisation reaches 1 per μm at 9.66 eV, and at 9.96 eV all of them do, a spread of 0.30 eV. By axis, it is first reached at 9.66 eV across c and 9.96 eV along c.", "Up to 17 eV, the mean ε₂, smoothed by 0.1 eV, has peaks of 2.2 at 12.8 eV and 1.4 at 16.0 eV."]}, "run_times": {"this_property": ["HSE06 single point with band energies (6 atoms, 75 k-points, bands at 4 k-points): 4 s on 16 vCPUs (Intel Xeon).", "r²SCAN single point with independent-particle optics (6 atoms, 200 k-points, 100-point k-mesh for the optics, 39 bands, k·p interpolation between the k-points): 23 s on 4 vCPUs (Intel Xeon).", "r²SCAN single point with independent-particle optics (6 atoms, 200 k-points, 1 k-point for the optics, 15 empty bands): 6 s on 4 vCPUs (Intel Xeon).", "Together these used 3.0 vCPU-minutes."]}}